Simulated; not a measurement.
{"property": "adsorption energy", "adsorbate": "SiCl4", "adsorbate_name": "silicon tetrachloride", "adsorbate_formula": "Cl4Si", "surface": "bare Au(111)", "series": ["Adsorption of the chlorosilanes on bare Au(111), changing the number of Cl", "Adsorption of the compounds MCl4 on bare Au(111), changing the central atom M", "Adsorption of SiCl4 on the close-packed faces of bare metals, changing the metal"], "definition": "The energy of the slab with one adsorbate, less those of the relaxed clean slab and the free adsorbate, so that a negative one means binding. It has no zero-point, thermal or spin–orbit term.", "method": "Plane-wave PAW DFT, with a dipole correction and Gaussian smearing of 0.2 eV, extrapolated to none. r²SCAN+rVV10 relaxed the slabs at a cutoff of 570 eV with a shifted 2×2 mesh, and their energies are single points with a shifted 4×4 mesh. rev-vdW-DF2 and vdW-DF2 each relaxed the lowest structure and its references again, with no search of its own (so a looser form may be lower in it) and with the slab scaled to its own lattice, at 510 eV (570 for vdW-DF2). The free adsorbate is in a box, at Γ with 0.01 eV of smearing. The DFT code's cutoffs are the middle of a smooth edge, and its single points have its search for lower electronic states. The slab's runs have no spin.", "slab": "The slab was cut from the bulk crystal, with 4 atomic layers. The lowest 2 are held at the bulk's places. Its cell has 64 Au, and one adsorbate on one side, which is 0.86 per nm².", "search": "The learned potential PET-MAD with D3 and another learned potential proposed poses from 208 starts and 48 further moves. DFT took a few steps in 10 trials, and went on to relax 3. The search was for the whole molecule, and didn't look for its reactions, whose products may lie much lower. Starts were put in contact, so a barrier may lie between the gas and a structure here.", "known_errors": "Against 16 measured energies of NH₃ and small organic molecules on Cu, Ag, Au and Pt, r²SCAN+rVV10 failed our check. It missed them by 0.22 eV on average (31% of their mean), always binding too strongly, and changes between like cases by 0.22 eV (42%). The other methods' errors in the energies were 11% in rev-vdW-DF2, 34% in vdW-DF2 and 55% in RPBE (4 cases). None of those adsorbates had Cl or Si. Against the RPA on its own structures, on Cu, Ru, Mo and TiN, r²SCAN+rVV10 bound molecules more strongly by 0.42 eV on average (44%, in 38 cases), and atoms and radicals by 0.45 eV (12%, in 17). rev-vdW-DF2 did so by 21% and 13%. In 70 random cases, two searches that were at least as thorough as this one differed by over 0.05 eV in five (by up to 1.2 eV, or about 50%), and in a sixth only one of them found a minimum with the molecule whole. So a lower structure is missed in a few per cent or more. In 25 cases, 1.3 to 2 times the area moved the energy by 0.02 eV on average (1%), and 0.19 at most. On ten metallic faces two more held layers moved CO's and O's energies by 0.06 eV on average (2%), and by 0.13 at most.", "notes": ["The slab lacks the real face's herringbone reconstruction."], "adsorption_energy_eV": {"r²SCAN+rVV10": -0.56, "rev-vdW-DF2": -0.41, "vdW-DF2": -0.39}, "agreement": "The 3 functionals agree on the sign. They span 0.17 eV, or 30% of r²SCAN+rVV10's value.", "log10_of_the_desorption_rate_per_s": {"about": "Only an estimate, which takes the binding energy for the barrier. Its prefactor of 1e16 per second is assumed, and could be off by two or three powers of ten. Each 0.1 eV of error in the energy is about another, and r²SCAN+rVV10 mostly binds too strongly, so the true rate is probably higher, and may lie outside the range. A reaction may come first.", "150 °C": {"r²SCAN+rVV10": 9, "range_over_the_functionals": [9, 11]}, "300 °C": {"r²SCAN+rVV10": 11, "range_over_the_functionals": [11, 13]}}, "in_r²SCAN+rVV10": {"geometry": {"about": "A bond here is a distance within 0.4 Å of the sum of two covalent radii, or 0.3 Å with H.", "binding": "No atom of it is within bonding distance of the surface, and it has no ordinary hydrogen bond.", "pair_that_comes_nearest_to_a_bond_ang": {"adsorbate Cl to surface Au": 3.3}, "height_of_its_lowest_Cl_over_the_outermost_Au_ang": 3.28, "its_most_changed_bonds_free_and_adsorbed_ang": {"Si–Cl": [[2.022, 2.026], [2.022, 2.026], [2.022, 2.026], [2.022, 2.02]]}, "largest_move_in_the_slab_but_for_H_ang": {"Au": 0.02}, "shortest_distance_to_its_periodic_images_ang": 8.29}, "parts_of_the_energy_eV": {"straining_the_slab": 0.0, "straining_the_adsorbate": 0.0, "joining_the_two_in_those_shapes": -0.56}, "rVV10's_term_within_the_whole_eV": -0.41, "bader_charges_e": {"net_on_the_adsorbate's_atoms": 0.01}, "dipole_of_the_free_adsorbate_debye": 0.0, "work_function_clean_and_covered_eV": [5.26, 4.93], "d_band_centre_of_the_clean_site_from_the_fermi_level_eV": {"Au": -3.66}, "vibrations": {"about": "Harmonic and unscaled. The slab is fixed. Modes against the surface are rough, and those under 100 cm⁻¹ aren't listed.", "free_per_cm": [614, 611, 611, 416, 218, 218, 218, 145, 145], "adsorbed_per_cm": [615, 594, 593, 412, 216, 216, 214, 147, 146], "change_of_zero_point_energy_on_adsorption_eV": 0.01}, "structure": {"about": "In Å, from the slab's nearest atom, with z along the outward normal.", "cell_ang": [[11.597, 0.0, 0.0], [-5.799, 10.044, 0.0], [0.0, 0.0, 28.0]], "adsorbate": ["Si -1.46 0.82 3.96", "Cl -1.48 2.73 3.29", "Cl -1.46 0.82 5.98", "Cl -3.10 -0.15 3.29", "Cl 0.21 -0.11 3.29"], "nearest_atoms_of_the_slab": ["Au 0.00 0.00 0.00", "Au -2.91 0.00 0.00", "Au -1.45 2.52 0.00", "Au -4.35 -2.51 0.02", "Au 2.90 0.00 0.02", "Au 1.45 -2.51 0.02", "Au -2.90 5.03 0.02", "Au -5.81 0.00 0.02", "Au 0.00 5.03 0.02", "Au -1.45 -2.51 0.01"]}}, "as_the_other_functionals_relaxed_it": {"rev-vdW-DF2": {"lattice_longer_by_percent": 0.8, "distance_from_its_Cl_to_Au_ang": 3.4}, "vdW-DF2": {"lattice_longer_by_percent": 6.2, "distance_from_its_Cl_to_Au_ang": 3.6}}, "orbital_levels_from_the_vacuum_eV": {"about": "An empty level within 1.2 eV of the vacuum is left out.", "r²SCAN+rVV10": {"free_adsorbate": {"highest_filled": -8.47, "lowest_empty": -1.39}}}, "runs_below": "They are those on the slab with its adsorbate, and any that ran out of memory. The references' had like inputs, and are left out with their warnings. The first steps were stopped after six on purpose, which the DFT code can call a failure.", "run_times": ["relaxations with a learned potential, and not DFT (69 atoms): 12 s on one shared H100.", "search for poses with the learned potential PET-MAD-S 1.6.0 and D3 (69 atoms): 889 s on 16 vCPUs (AMD EPYC).", "r²SCAN+rVV10 first steps from several poses in the DFT code, 3 runs (69 atoms): 609 to 1,381 s each on 8 vCPUs (AMD EPYC).", "r²SCAN+rVV10 relaxation, 2 runs (69 atoms): 108 to 476 s each on 8 vCPUs (AMD EPYC).", "r²SCAN+rVV10 forces at displaced structures, for vibrations, in the DFT code (69 atoms): 3,762 s on 8 vCPUs (AMD EPYC).", "r²SCAN+rVV10 single point (69 atoms): 489 s on 16 vCPUs (AMD EPYC).", "rev-vdW-DF2 relaxation (69 atoms): 151 s on 8 vCPUs (AMD EPYC).", "rev-vdW-DF2 single point (69 atoms): 91 s on 16 vCPUs (AMD EPYC).", "vdW-DF2 relaxation (69 atoms): 325 s on 8 vCPUs (AMD EPYC).", "vdW-DF2 single point (69 atoms): 161 s on 16 vCPUs (AMD EPYC)."]}